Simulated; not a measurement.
{"formula": "YFe3(BO3)4", "space_group": "R32", "property": "phonon spectrum", "method": {"name": "harmonic phonons by finite displacements in r²SCAN+U", "program": "Our DFT code for the forces and phonopy 4.13 for the dynamical matrices, with our own scripts for the force constants, their interpolation and the sums", "known_error": "In our tests of r²SCAN, 11 of 136 crystals with a measured structure had an imaginary mode, and in 7 crystals whose lowest mode was at 20i to 73i cm⁻¹, VASP's lay within 9 cm⁻¹ of it. Those tests had phonopy's usual interpolation, and not this one, which hasn't been tested against measurement. It's least sure for the softest sound waves, which it can make too stiff or too soft, above all in layers, chains or molecules."}, "notes": ["The LO–TO splitting is from Born charges and ε∞ found by perturbation theory in our DFT code with PBEsol+U, on the crystal as relaxed in PBEsol+U, with a U of 3.5 eV on Fe, so the longitudinal modes and the highest frequency are less sure than the rest.", "The optical frequencies at Γ are without the shift of the longitudinal modes.", "The zone's boundary is listed only where a wave doubles the cell.", "A negative frequency is an imaginary one.", "Wavevectors q are in the reciprocal axes of the conventional cell. After ≡ comes the shortest equivalent one.", "The remaining notes are on the crystal's structure and ground state.", "In our tests on oxides, the gap in r²SCAN with a U missed measured ones by 0.5 eV on average, and was about as often too wide as too narrow.", "r²SCAN+U can choose the wrong magnetic order, or give one to a crystal that really has none."], "caution": "Some of these results are doubtful; see the notes after them.", "structure": {"cell": {"a": 9.555, "c": 7.577}, "sites": [["Y", "3a", 0, 0, 0], ["Fe", "9d", 0.5481, 0, 0], ["B", "3b", 0, 0, 0.5], ["B", "9e", 0.4499, 0, 0.5], ["O", "9e", 0.5933, 0, 0.5], ["O", "9e", 0.8561, 0, 0.5], ["O", "18f", 0.0229, 0.2094, 0.1808]], "relaxed_in": "r²SCAN+U (U = 2.5 eV on Fe)", "starting_structure": "a calculated one from the Materials Project"}, "values": {"has_imaginary_modes": true, "most_imaginary_frequency_cm-1": -43, "most_imaginary_at": "q = (1, 0, 0)", "highest_frequency_cm-1": 1412, "optical_frequencies_at_gamma_cm-1": [56, 101, 101, 159, 159, 159, 178, 197, 197, 198, 206, 232, 232, 251, 266, 266, 271, 271, 281, 309, 311, 311, 344, 344, 368, 389, 389, 393, 393, 398, 441, 441, 471, 577, 577, 625, 630, 630, 630, 668, 668, 681, 731, 731, 735, 959, 967, 967, 988, 1226, 1226, 1247, 1247, 1258, 1273, 1293, 1293], "highest_longitudinal_frequency_at_gamma_cm-1": 1400, "frequencies_at_zone_boundary_cm-1": {"q = (0, 1/2, 1) ≡ (1/2, 1/2, 0)": [8, 67, 115, 136, 148, 155, 172, 188, 189, 207, 210, 215, 232, 241, 249, 251, 254, 259, 271, 288, 295, 296, 310, 312, 332, 333, 342, 355, 363, 375, 378, 402, 402, 415, 435, 474, 589, 590, 604, 623, 633, 656, 662, 664, 685, 723, 739, 744, 968, 971, 974, 987, 1220, 1220, 1235, 1266, 1266, 1295, 1297, 1412], "q = (1/2, 0, 1/2)": [58, 83, 117, 120, 123, 148, 162, 165, 187, 191, 199, 221, 223, 227, 239, 243, 245, 249, 274, 279, 281, 288, 311, 312, 323, 336, 340, 367, 373, 386, 387, 397, 400, 438, 449, 467, 580, 593, 613, 621, 633, 643, 661, 671, 714, 718, 736, 746, 959, 970, 976, 984, 1225, 1238, 1244, 1255, 1263, 1283, 1308, 1351], "q = (0, 0, 3/2) ≡ (0, 1, 1/2)": [114, 115, 115, 135, 135, 156, 156, 176, 194, 204, 204, 232, 236, 236, 249, 249, 269, 269, 283, 283, 285, 307, 319, 330, 336, 336, 340, 360, 360, 361, 367, 387, 387, 458, 458, 470, 585, 585, 588, 630, 630, 649, 664, 664, 703, 703, 732, 747, 962, 978, 978, 990, 1216, 1216, 1219, 1253, 1253, 1330, 1361, 1361]}, "dispersion_cm-1": {"(ζ, 0, 0)": {"ζ = 0": [0, 0, 0, 56, 101, 110, 159, 159, 159, 178, 197, 198, 199, 206, 233, 234, 251, 266, 267, 271, 281, 287, 309, 311, 324, 344, 352, 368, 389, 391, 393, 398, 440, 441, 471, 477, 577, 578, 625, 630, 630, 630, 668, 671, 681, 731, 731, 735, 959, 967, 967, 988, 1226, 1244, 1247, 1258, 1272, 1273, 1293, 1400], "ζ = 3/4*": [-15, 100, 113, 134, 141, 153, 174, 181, 186, 207, 211, 227, 230, 239, 241, 251, 257, 261, 268, 283, 291, 294, 307, 319, 324, 333, 348, 353, 358, 370, 386, 397, 402, 420, 449, 479, 576, 591, 598, 624, 638, 652, 663, 669, 685, 725, 730, 753, 962, 973, 977, 986, 1215, 1224, 1233, 1258, 1264, 1297, 1319, 1399], "ζ = 1": [-43, 114, 121, 139, 141, 167, 170, 178, 192, 194, 205, 230, 232, 237, 244, 245, 263, 263, 278, 278, 292, 300, 303, 321, 324, 328, 354, 356, 362, 367, 377, 394, 397, 414, 466, 480, 573, 591, 593, 627, 640, 652, 666, 666, 686, 726, 728, 756, 961, 973, 977, 989, 1215, 1222, 1228, 1253, 1259, 1295, 1323, 1408], "ζ = 3/2": [8, 67, 115, 136, 148, 155, 172, 188, 189, 207, 210, 215, 232, 241, 249, 251, 254, 259, 271, 288, 295, 296, 310, 312, 332, 333, 342, 355, 363, 375, 378, 402, 402, 415, 435, 474, 589, 590, 604, 623, 633, 656, 662, 664, 685, 723, 739, 744, 968, 971, 974, 987, 1220, 1220, 1235, 1266, 1266, 1295, 1297, 1412]}, "(ζ, ζ, 0)": {"ζ = 0": [0, 0, 0, 56, 101, 110, 159, 159, 159, 178, 197, 198, 199, 206, 233, 234, 251, 266, 267, 271, 281, 287, 309, 311, 324, 344, 352, 368, 389, 391, 393, 398, 440, 441, 471, 477, 577, 578, 625, 630, 630, 630, 668, 671, 681, 731, 731, 735, 959, 967, 967, 988, 1226, 1244, 1247, 1258, 1272, 1273, 1293, 1400], "ζ = 1/3*": [28, 68, 97, 127, 135, 147, 179, 181, 192, 202, 204, 212, 215, 227, 239, 249, 261, 262, 270, 281, 286, 294, 306, 307, 330, 336, 348, 351, 372, 376, 384, 403, 413, 431, 434, 475, 586, 591, 609, 624, 631, 647, 665, 666, 684, 725, 737, 742, 962, 970, 978, 985, 1222, 1225, 1237, 1266, 1268, 1289, 1298, 1408], "ζ = 1/2": [8, 67, 115, 136, 148, 155, 172, 188, 189, 207, 210, 215, 232, 241, 249, 251, 254, 259, 271, 288, 295, 296, 310, 312, 332, 333, 342, 355, 363, 375, 378, 402, 402, 415, 435, 474, 589, 590, 604, 623, 633, 656, 662, 664, 685, 723, 739, 744, 968, 971, 974, 987, 1220, 1220, 1235, 1266, 1266, 1295, 1297, 1412]}, "(0, 0, ζ)": {"ζ = 0": [0, 0, 0, 69, 101, 101, 159, 159, 164, 178, 197, 197, 198, 213, 233, 233, 259, 266, 266, 271, 271, 309, 311, 311, 319, 344, 344, 386, 389, 389, 393, 393, 441, 441, 450, 471, 577, 577, 625, 630, 630, 630, 668, 668, 721, 731, 731, 768, 959, 967, 967, 988, 1226, 1226, 1247, 1247, 1258, 1276, 1293, 1293], "ζ = 3/4*": [47, 105, 112, 129, 130, 170, 173, 183, 188, 198, 202, 215, 227, 239, 241, 243, 245, 256, 259, 278, 286, 299, 300, 307, 332, 336, 345, 357, 359, 368, 390, 400, 406, 425, 454, 478, 567, 590, 599, 626, 638, 651, 667, 671, 695, 725, 732, 766, 961, 971, 974, 986, 1214, 1225, 1240, 1263, 1264, 1277, 1313, 1376], "ζ = 1": [-43, 114, 121, 139, 141, 167, 170, 178, 192, 194, 205, 230, 232, 237, 244, 245, 263, 263, 278, 278, 292, 300, 303, 321, 324, 328, 354, 356, 362, 367, 377, 394, 397, 414, 466, 480, 573, 591, 593, 627, 640, 652, 666, 666, 686, 726, 728, 756, 961, 973, 977, 989, 1215, 1222, 1228, 1253, 1259, 1295, 1323, 1408], "ζ = 3/2": [114, 115, 115, 135, 135, 156, 156, 176, 194, 204, 204, 232, 236, 236, 249, 249, 269, 269, 283, 283, 285, 307, 319, 330, 336, 336, 340, 360, 360, 361, 367, 387, 387, 458, 458, 470, 585, 585, 588, 630, 630, 649, 664, 664, 703, 703, 732, 747, 962, 978, 978, 990, 1216, 1216, 1219, 1253, 1253, 1330, 1361, 1361]}}, "density_of_states": {"bin_width_cm-1": 100, "percent_of_modes": [4, 13, 20, 16, 7, 4, 11, 6, 0, 7, 0, 0, 10, 3, 0], "percent_imaginary": 0.1}, "mean_frequency_cm-1": null, "zero_point_energy_meV_per_atom": null, "vibrational_entropy_J_per_K_mol_atoms": null, "isochoric_heat_capacity_J_per_K_mol_atoms": null}, "ground_state": {"method": "r²SCAN+U", "program": "our DFT code", "energy_above_hull_meV_per_atom": 17, "magnetic_order": "antiferromagnetic"}, "notes_on_the_results": {"notes": ["The force constants are from frozen waves at 4 distinct wavevectors, on a superlattice that is at least 12 Å across. One more wave was calculated, where the interpolation was imaginary.", "For the interpolation, each force constant, apart from the dipoles' part, which is summed by Ewald's method, is shared among its pair's periodic images, with weights that fall as the seventh power of their distance, and the shares are then adjusted to meet Born and Huang's conditions of rotational invariance and zero stress. That leaves the modes at the superlattice's own wavevectors as they were calculated.", "Calculated apart, the lowest mode is 43i cm⁻¹ at q = (1, 0, 0), a wave that triples the cell, where the interpolation gives 37i.", "There are imaginary modes at 1 of the 5 wavevectors that were calculated. The lowest calculated mode is 43i cm⁻¹ at q = (1, 0, 0), a wave that triples the cell. It has 81% of its kinetic energy on O and 13% on Fe. O moves furthest. So the crystal would distort at 0 K, unless zero-point motion prevents it. Heat can make such a structure stable, which harmonic phonons can't show.", "The sums over the modes don't count as values, since they need every mode to be real. With every imaginary mode taken as a real one of the same size, the sums over the zone give a mean frequency of 527 cm⁻¹, a zero-point energy of 98.1 meV per atom, and at 298 K an entropy of 14.8 and a heat capacity of 15.8 J/(K·mol of atoms). The lowest gap in the spectrum runs from 480 to 567 cm⁻¹.", "The forces are those of its calculated antiferromagnetic order at 0 K.", "The dispersion's lines are in the reciprocal axes of the conventional cell, and run from Γ up to the wave that doubles the primitive cell. A point with * is interpolated, which is least sure for the lowest branches, and can make a real mode imaginary, or an imaginary one real. At ζ = 0 the longitudinal modes have their shift for that direction. Here the interpolation may well make the lowest modes too soft."]}, "run_times": {"this_property": ["Our DFT code, r²SCAN+U single point, 123 runs (spin-polarised): from 20 s (40 atoms, 4×4×4 k-mesh) to 96 s (120 atoms, 18 k-points) on 16 vCPUs (AMD EPYC), summing to 1.9 h.", "Our DFT code, PBEsol+U single point (40 atoms, 3×3×3 k-mesh, spin-polarised): 26 s on 4 vCPUs (AMD EPYC).", "Our DFT code, PBEsol+U single point (40 atoms, 108 k-points, spin-polarised): 17 s on 16 vCPUs (AMD EPYC).", "Our DFT code, PBEsol+U relaxation (40 atoms, 3×3×3 k-mesh, spin-polarised, 6 steps): 18 s on 16 vCPUs (AMD EPYC).", "Our DFT code, PBEsol+U single point with band energies, 2 runs (40 atoms, 108 k-points, spin-polarised): 39 s (bands at 28 k-points) and 44 s (bands at 43 k-points) on 16 vCPUs (AMD EPYC).", "Our DFT code, PBEsol+U DFPT permittivity and Born charges with their ground state (40 atoms, 50 k-points, further k-points of its own for the field's response, spin-polarised): 43 s on 16 vCPUs (AMD EPYC).", "phonopy, phonon spectrum and thermal properties from given force constants (20 atoms): 5 s on 4 vCPUs (AMD EPYC).", "phonopy, phonon spectrum and thermal properties from given force constants (20 atoms): 35 s on 1 vCPU (Intel Xeon).", "phonopy, phonon density of states from given force constants (20 atoms): 10 s on 1 vCPU (Intel Xeon).", "phonopy, phonon dispersion from given force constants (20 atoms): 1 s on 1 vCPU (Intel Xeon).", "Together these used 30 vCPU-hours."]}}